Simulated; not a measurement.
{"formula": "Sr2AgAu3Ge4", "space_group": "P-4m2", "property": "plasma frequency and Fermi velocity", "method": {"name": "r²SCAN", "program": "The DFT code and BoltzTraP2 26.3.1", "known_error": "In our tests on 28 metals, its plasma frequencies missed the measured ones by 13% in the median and were mostly too high, most of all in the magnets Fe and FeSn, at 1.7 and 2.6 times the measured."}, "notes": ["BoltzTraP2 interpolated the bands from 1560 irreducible k-points. The sums over the Fermi surface are at 300 K, without spin–orbit coupling. The plasma frequency is Drude's, unscreened. All electrons are taken to have one mean free path λ, which isn't calculated. Correlations that make electrons heavier are left out."], "values": {"plasma_frequency_eV": 4.87, "rms_fermi_velocity_1e5_m_per_s": 7.33, "resistivity_times_mean_free_path_1e-16_ohm_m2": 15.9, "lowest_plasma_frequency_eV": 4.16, "highest_plasma_frequency_eV": 5.19, "resistivity_times_mean_free_path_along_best_axis_1e-16_ohm_m2": 13.7, "resistivity_times_mean_free_path_along_worst_axis_1e-16_ohm_m2": 23.1}, "structure": {"cell": {"a": 4.476, "c": 10.741}, "sites": [["Sr", "2g", 0, 0.5, 0.2475], ["Ag", "1a", 0, 0, 0], ["Au", "1b", 0.5, 0.5, 0], ["Au", "2g", 0, 0.5, 0.6297], ["Ge", "1c", 0.5, 0.5, 0.5], ["Ge", "1d", 0, 0, 0.5], ["Ge", "2g", 0, 0.5, 0.8665]], "relaxed_in": "r²SCAN", "starting_structure": "a calculated one from the Alexandria database"}, "ground_state": {"method": "r²SCAN", "program": "dft", "energy_above_hull_meV_per_atom": 17, "magnetic_order": "none"}, "notes_on_the_results": {"notes": ["The plasma frequency is 5.19 eV in the ab plane and 4.16 along c, with a root mean square of 4.87. On their own k-mesh, these sums have 0.36 states per eV and atom at the Fermi level.", "The resistivity times λ is 13.7 × 10⁻¹⁶ Ω m² in the ab plane and 23.1 along c, with a harmonic mean of 15.9."]}, "run_times": {"this_property": ["r²SCAN single point with band energies (10 atoms, 200 k-points, bands at 50 k-points): 30 s on 4 vCPUs (AMD EPYC).", "r²SCAN single point with band energies, 9 runs (10 atoms, 200 k-points): from 15 s (bands at 105 k-points) to 42 s (bands at 320 k-points) on 16 vCPUs (AMD EPYC), summing to 5.2 min.", "BoltzTraP2, band interpolation and Boltzmann transport, 5 runs (10 atoms): from 6 s (5 bands, 105 irreducible k-points) to 24 s (5 bands, 1,560 irreducible k-points) on 4 vCPUs (Intel Xeon), summing to 59 s.", "Together these used 89 vCPU-minutes."]}}